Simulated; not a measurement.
{"formula": "Li2PtSi3", "space_group": "P6_3/mmc", "property": "orbital make-up of the electronic states", "method": {"name": "r²SCAN, with Löwdin's projections of the states", "program": "our DFT code", "known_error": "In our tests on 61 crystals, our DFT code and VASP agreed within 0.05 eV on a centre and 1 point on a share nine times in ten, but another choice of orbitals often changes a share by 10 to 60% of itself, and typically moves a centre by 0.1 eV, or by 0.3 for an early metal's d and 0.7 for a metal's p."}, "notes": ["Our DFT code projects the states on free atoms' orbitals, made orthogonal by Löwdin's method, and our own script averages over energy, so counts and shares are approximate.", "A shell's centre is the mean energy of the middle 80% of its filled states, over all its element's atoms, and its marks are the means around their 10% and 90% points. Its count includes its share of the bonds, so a formally empty shell has one too.", "Energies are from the Fermi level, and states are counted down to −12 eV, or −17 for Si 3p. A shell may have gaps between its marks, so its centre is a mean and needn't be a level. Weight in a distant band can pull a mark far out, and the centre too.", "Densities of states are of both spins, and are converged to about 5%, except beside narrow peaks and in dips. Those at the Fermi level are averaged over about 0.1 eV, so beside a steep edge they take in its tail.", "The rest of the states lies in shells that aren't named, such as most elements' outer s, or in no orbital, as between the atoms. Most metals' empty p shells aren't projected on, so their neighbours' counts and shares take in part of that weight.", "These states are calculated without spin–orbit coupling, which would split Pt 5d."], "values": {"filled_shells": {"Pt 5d": {"electrons_per_atom": 8.9, "centre_eV": -5.11, "lower_mark_eV": -7.2, "upper_mark_eV": -3.2}, "Si 3p": {"electrons_per_atom": 3.1, "centre_eV": -4.61, "lower_mark_eV": -9.7, "upper_mark_eV": -1.4}}, "states_at_the_fermi_level_per_eV_per_atom": 0.034, "mean_states_per_eV_per_atom_in_ranges_from_the_fermi_level": {"−1.5 to 0 eV": 0.17, "−0.3 to 0 eV": 0.047, "0 to 0.3 eV": 0.052, "0 to 1.5 eV": 0.26}, "shares_at_the_fermi_level_percent": {"Si 3p": 75, "Pt 5d": 6, "the rest": 20}, "states_at_the_fermi_level_per_eV_per_atom_of_its_element": {"Pt 5d": 0.012, "Si 3p": 0.051}}, "structure": {"cell": {"a": 5.054, "c": 7.799}, "sites": [["Li", "4f", "1/3", "2/3", 0.0658], ["Pt", "2a", 0, 0, 0], ["Si", "6h", 0.8237, 0.6474, 0.25]], "relaxed_in": "r²SCAN", "starting_structure": "a calculated one from the Open Quantum Materials Database"}, "ground_state": {"method": "r²SCAN", "program": "our DFT code", "energy_above_hull_meV_per_atom": 0, "magnetic_order": "none"}, "notes_on_the_results": {"notes": ["Within 1.5 eV of the Fermi level the density of states, per eV and atom and averaged over about 0.1 eV, is highest (0.43) at +1.40 eV. Within 1.5 eV of the Fermi level it is lowest (0.022) at +0.05 eV."]}, "run_times": {"this_property": ["Our DFT code, r²SCAN single point with density of states (12 atoms, 320 k-points, 2,025-point k-mesh for the density of states): 10 s on 16 vCPUs (Intel Xeon)."]}}